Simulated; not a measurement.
{"formula": "Cd4TeSe3", "space_group": "Pmm2", "property": "refractive index and optical absorption", "method": {"name": "r²SCAN+rVV10 by independent particles, moved to HSE06's gap, without excitons, local fields, phonons or spin–orbit coupling", "program": "dft", "known_error": "In our tests on 54 crystals with direct gaps over 1.2 eV, it missed the refractive index measured below the gap by 3% on average, while Abbe numbers were about a quarter too high, and absorption near the edge was often only half the measured."}, "notes": ["If p, d or f levels of Te form a band edge, spin–orbit coupling mixes them, which can shrink the spread between polarisations.", "The onsets share the error of HSE06's gap. In our tests on 150 semiconductors to which it gave 1 to 4 eV, HSE06 missed the measured gap by 0.3 eV on average, and was up to about 1 eV too narrow in ionic ones.", "The remaining notes are on the crystal's structure and ground state.", "Without spin–orbit coupling, a narrow gap in r²SCAN+rVV10 of a compound of Sb, Te, Hg or Tl can be too wide as well as too narrow.", "With spin–orbit coupling a gap in r²SCAN+rVV10 is usually too narrow, so it needn't be nearer the real one than the gap without."], "caution": "Some of these results are doubtful; see the notes after them.", "values": {"refractive_index_at_long_wavelengths": 2.56, "electronic_permittivity": 6.54, "refractive_index_at_589_nm": 2.75, "refractive_index_at_589_nm_by_polarisation": {"along a": 2.73, "along b": 2.76, "along c": 2.76}, "birefringence_at_long_wavelengths": 0.001, "birefringence_at_589_nm": 0.037, "abbe_number": null, "onset_of_direct_absorption_at_1_per_μm_eV": 1.44, "onset_above_band_gap_eV": 0.16, "onset_of_direct_absorption_at_10_per_μm_eV": 2.93, "direct_absorption_at_589_nm_per_μm": 5.4, "efficiency_of_an_ideal_solar_cell_0.5_μm_thick_by_direct_absorption_percent": 29.2}, "structure": {"cell": {"a": 4.392, "b": 8.785, "c": 6.19}, "sites": [["Cd", "1a", 0, 0, 0], ["Cd", "1b", 0, 0.5, 0.0378], ["Cd", "2h", 0.5, 0.2617, 0.5376], ["Te", "1c", 0.5, 0, 0.2791], ["Se", "1d", 0.5, 0.5, 0.2778], ["Se", "2g", 0, 0.2586, 0.7787]], "relaxed_in": "r²SCAN+rVV10", "starting_structure": "a calculated one from the Materials Project"}, "ground_state": {"method": "r²SCAN+rVV10", "program": "dft", "energy_above_hull_meV_per_atom": 8, "magnetic_order": "none"}, "notes_on_the_results": {"notes": ["Every transition is moved up by 0.45 eV, which makes the least direct gap 1.28 eV, as in HSE06. That is also its band gap.", "The transition across r²SCAN+rVV10's least direct gap, at Γ, is allowed: its Kane energy 2|p|²/m is 2.5 eV, as a mean over polarisations (7.4 along a, 0.00 along b and 0.00 along c).", "Some polarisation reaches 1 per μm at 1.31 eV, and at 1.49 eV all of them do, a spread of 0.18 eV. By axis, it is first reached at 1.31 eV along a, 1.48 eV along b and 1.49 eV along c.", "Up to 8 eV, the mean ε₂, smoothed, has peaks of 12 at 5.8 eV and 7.2 at 7.3 eV.", "Light of 589 nm lies above the direct gap, so the index there is the real part of a complex one, which we haven't tested and which can change fast with the wavelength. The mean index rises by 0.0270 from 656 to 486 nm, for an Abbe number of 64.7, which doesn't count, since the crystal absorbs at or near those wavelengths.", "Sunlight (AM1.5G) offers 36.3 mA/cm² above the band gap of 1.28 eV, of which a film 500 nm thick on a mirror, with no reflection at its front, absorbs 32.2. With only the radiative loss of a perfect absorber with that gap, a film's efficiency would be 29.2%.", "Spin–orbit coupling, which is left out, narrows the least direct gap by 0.14 eV, and may move the onsets by as much."]}, "run_times": {"this_property": ["HSE06 single point with band energies (8 atoms, 90 k-points, bands at 1 k-point): 54 s on 16 vCPUs (AMD EPYC).", "r²SCAN+rVV10 single point with independent-particle optics (8 atoms, 140 k-points, 43 empty bands): 2.4 min on 16 vCPUs (Intel Xeon).", "r²SCAN+rVV10 single point with independent-particle optics (8 atoms, 140 k-points, 1 k-point for the optics, 14 empty bands): 4 s on one H100 GPU.", "Together these used 52 vCPU-minutes and 4 s of an H100."]}}